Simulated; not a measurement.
{"formula": "NaNbO3", "space_group": "R3c", "property": "Seebeck coefficient against doping and temperature", "of": {"carriers": "electrons"}, "method": {"name": "Boltzmann equation at a constant relaxation time, on HSE06's bands with spin–orbit coupling, as our own script fitted them to its levels and r²SCAN's", "program": "The DFT code and BoltzTraP2 26.3.1", "known_error": "In our only tests with gaps over 1 eV in r²SCAN, on three oxides and TiCoSb, whose gaps reach 2.2 eV, it fell short of all 14 measured coefficients, typically by a third."}, "notes": ["BoltzTraP2 interpolated the bands from 197 k-points that symmetry leaves distinct, and misses further points near the edges by about 1 meV.", "Each mass is that of one parabolic band with as many electrons and the same conductivity or Seebeck coefficient.", "The values without an axis are for grains of all orientations side by side.", "While one sign of carrier conducts, the coefficient depends on how the relaxation time changes with energy, and not on its length. The second set of values has scattering in proportion to the density of states, which in doped crystals missed measurements by more, nearly always falling short, and sometimes had the wrong sign.", "Doping only moves the Fermi level in the static crystal's bands, which is crude at 10²¹ per cm³. Phonon drag and polarons are left out, and whether the crystal can be so doped or so heated isn't calculated.", "The remaining notes are on the crystal's structure and ground state.", "In a wide-gap oxide of Ti, V, Nb, Ta, Mo or W, the gap in r²SCAN is typically 0 to 15% below the measured edge of absorption, by our tests."], "caution": "Some of these results are doubtful; see the notes after them.", "structure": {"cell": {"a": 5.488, "c": 13.77}, "sites": [["Na", "6a", 0, 0, 0], ["Nb", "6a", 0, 0, 0.2396], ["O", "18b", 0.0988, 0.3366, 0.3066]], "relaxed_in": "r²SCAN", "starting_structure": "a measured one from the Crystallography Open Database"}, "values": {"net_doping_per_cm3": [1e+18, 1e+19, 1e+20, 1e+21], "seebeck_coefficient_microvolt_per_K": {"300 K": [-604, -407, -224, -110], "600 K": [-737, -539, -345, -174], "900 K": [-797, -599, -402, -213]}, "seebeck_coefficient_with_scattering_by_density_of_states_microvolt_per_K": {"300 K": [-535, -338, -152, -46], "600 K": [-647, -449, -258, -120], "900 K": [-727, -529, -335, -171]}, "seebeck_coefficient_by_axis_microvolt_per_K": {"a": {"300 K": [-605, -408, -224, -108], "600 K": [-737, -539, -345, -174], "900 K": [-798, -600, -403, -215]}, "c": {"300 K": [-602, -406, -223, -112], "600 K": [-737, -539, -345, -173], "900 K": [-795, -597, -400, -210]}}, "conductivity_over_relaxation_time_1e18_per_ohm_m_s": {"300 K": [0.022, 0.22, 2.1, 21], "600 K": [0.021, 0.21, 2.1, 22], "900 K": [0.022, 0.22, 2.2, 22]}, "conductivity_over_relaxation_time_by_axis_1e18_per_ohm_m_s": {"a": {"300 K": [0.019, 0.19, 1.9, 19], "600 K": [0.019, 0.19, 1.9, 19], "900 K": [0.019, 0.19, 1.9, 19]}, "c": {"300 K": [0.027, 0.27, 2.7, 27], "600 K": [0.027, 0.27, 2.7, 27], "900 K": [0.027, 0.27, 2.7, 27]}}, "fermi_level_above_the_conduction_band_bottom_eV": {"300 K": [-0.12, -0.06, 0.01, 0.13], "600 K": [-0.29, -0.17, -0.05, 0.1], "900 K": [-0.5, -0.32, -0.14, 0.07]}, "conductivity_mass_in_electron_masses": {"300 K": [1.3, 1.3, 1.3, 1.3], "600 K": [1.3, 1.3, 1.3, 1.3], "900 K": [1.3, 1.3, 1.3, 1.3]}, "seebeck_mass_in_electron_masses": {"300 K": [2.4, 2.4, 2.5, 4.0], "600 K": [3.3, 3.3, 3.4, 3.8], "900 K": [3.5, 3.5, 3.5, 3.6]}, "highest_power_factor_over_relaxation_time_1e10_W_per_m_K2_s": {"300 K": 26, "600 K": 65, "900 K": 98}, "doping_at_that_power_factor_per_cm3": {"300 K": 1e+21, "600 K": 1e+21, "900 K": 1e+21}, "seebeck_coefficient_at_that_power_factor_microvolt_per_K": {"300 K": -110, "600 K": -174, "900 K": -213}, "gap_of_these_bands_eV": 4.27}, "ground_state": {"method": "r²SCAN", "program": "dft", "energy_above_hull_meV_per_atom": 0, "magnetic_order": "none"}, "notes_on_the_results": {"notes": ["The bands are r²SCAN's, corrected by a fit to HSE06's own levels at 44 k-points. Near the edges the fit misses a point that is left out of it by about 2 meV, on average.", "The bands have a gap of 4.27 eV, against a gap of 3.30 eV in r²SCAN with spin–orbit coupling.", "Within 0.3 eV of their bottom, the conduction bands have minima at Γ (one valley) and at Γ (one valley, 0.04 eV higher).", "The highest power factor is sought among the dopings of 10¹⁷ to 10²¹ per cm³ that give the coefficient the carriers' own sign, and leave the Fermi level within 0.5 eV of the gap. At 300, 600 and 900 K it is still rising at one of those limits."]}, "run_times": {"this_property": ["r²SCAN+SOC single point with band energies, 4 runs (10 atoms, 108 k-points): from 11 s (bands at 44 k-points) to 20 s (bands at 90 k-points) on 16 vCPUs (Intel Xeon), summing to 61 s.", "r²SCAN+SOC single point with band energies (10 atoms, 108 k-points, bands at 10 k-points): 21 s on 4 vCPUs (Intel Xeon).", "Gaussian-process model of a hybrid's correction to the bands, 3 runs: 1 to 2 s each on 4 vCPUs (AMD EPYC), summing to 5 s.", "HSE06+SOC single point with band energies, 2 runs (10 atoms, 50 k-points, light settings): 2.7 min (bands at 19 k-points) and 2.9 min (bands at 15 k-points) on 16 vCPUs (Intel Xeon).", "BoltzTraP2, band interpolation and Boltzmann transport (10 atoms, 24 bands, 197 irreducible k-points): 14 s on 4 vCPUs (AMD EPYC).", "BoltzTraP2, band interpolation and search for valleys (10 atoms, 24 bands, 197 irreducible k-points): 4 s on 4 vCPUs (AMD EPYC).", "Together these used 1.8 vCPU-hours."]}}